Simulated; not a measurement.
{"formula": "VAs", "space_group": "Cmcm", "property": "orbital make-up of the electronic states", "method": {"name": "r²SCAN, with Löwdin's projections of the states", "program": "our DFT code", "known_error": "In our tests on 61 crystals, our DFT code and VASP agreed within 0.05 eV on a centre and 1 point on a share nine times in ten, but another choice of orbitals often changes a share by 10 to 60% of itself, and typically moves a centre by 0.1 eV, or by 0.3 for an early metal's d and 0.7 for a metal's p."}, "notes": ["Our DFT code projects the states on free atoms' orbitals, made orthogonal by Löwdin's method, and our own script averages over energy, so counts and shares are approximate.", "A shell's centre is the mean energy of the middle 80% of its filled states, over all its element's atoms, and its marks are the means around their 10% and 90% points. Its count includes its share of the bonds, so a formally empty shell has one too.", "Energies are from the Fermi level, and states are counted down to −17 eV. A shell may have gaps between its marks, so its centre is a mean and needn't be a level. Weight in a distant band can pull a mark far out, and the centre too.", "Densities of states are of both spins, and are converged to about 5%, except beside narrow peaks and in dips. Those at the Fermi level are averaged over about 0.1 eV, so beside a steep edge they take in its tail.", "The rest of the states lies in shells that aren't named, such as most elements' outer s, or in no orbital, as between the atoms. Most metals' empty p shells aren't projected on, so their neighbours' counts and shares take in part of that weight.", "The remaining notes are on the crystal's structure and ground state.", "r²SCAN can give a metal moments that are too large, or that the real one lacks, and can choose the wrong order."], "structure": {"cell": {"a": 3.324, "b": 8.936, "c": 11.975}, "sites": [["V", "4c", 0, 0.1228, 0.25], ["V", "8f", 0, 0.4282, 0.1091], ["As", "4c", 0, 0.8327, 0.25], ["As", "8f", 0, 0.1416, 0.0466]], "relaxed_in": "r²SCAN", "starting_structure": "a calculated one from the Alexandria database"}, "values": {"filled_shells": {"V 3d": {"electrons_per_atom": 4.0, "centre_eV": -2.21, "lower_mark_eV": -5.6, "upper_mark_eV": -0.5}, "As 4s": {"electrons_per_atom": 1.6, "centre_eV": -12.07, "lower_mark_eV": -14.0, "upper_mark_eV": -7.5}, "As 4p": {"electrons_per_atom": 3.6, "centre_eV": -4.44, "lower_mark_eV": -7.5, "upper_mark_eV": -2.1}}, "states_at_the_fermi_level_per_eV_per_atom": 0.54, "mean_states_per_eV_per_atom_in_ranges_from_the_fermi_level": {"−1.5 to 0 eV": 0.54, "−0.3 to 0 eV": 0.53, "0 to 0.3 eV": 0.75, "0 to 1.5 eV": 1.02}, "shares_at_the_fermi_level_percent": {"V 3d": 88, "As 4p": 7, "As 4s": 1, "the rest": 3}, "states_at_the_fermi_level_per_eV_per_atom_of_its_element": {"V 3d": 0.96, "As 4s": 0.011, "As 4p": 0.077}}, "ground_state": {"method": "r²SCAN", "program": "our DFT code", "energy_above_hull_meV_per_atom": 128, "magnetic_order": "antiferromagnetic"}, "notes_on_the_results": {"notes": ["Within 1.5 eV of the Fermi level the density of states, per eV and atom and averaged over about 0.1 eV, is highest (1.42) at +0.80 eV. Within 1.5 eV of the Fermi level it is lowest (0.31) at −0.80 eV.", "The remaining notes are on the crystal's structure and ground state.", "The crystal lies 128 meV per atom above another structure of this formula, one from the Materials Project in space group Cmcm too but 10% larger in volume."]}, "run_times": {"this_property": ["Our DFT code, r²SCAN single point with density of states (12 atoms, 363 k-points, 2,646-point k-mesh for the density of states, spin-polarised): 2.6 min on 16 vCPUs (AMD EPYC)."]}}